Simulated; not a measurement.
{"material": "amorphous SiO₂/largely crystalline HfO₂ with an oxide layer of 50% Y and 50% Zr", "family": "dipole layers between amorphous silica and largely crystalline hafnia", "design": {"dopant": "Y", "codopant": "Zr", "share": 50}, "added_cations_1e14_per_cm2": {"Y": 3.63, "Zr": 3.63}, "method": "Learned potentials made this structure. NEP89 quenched the two films, and PET-MAD relaxed them, and then, with every mass set to 25 u, melted the middle of the stack at 5000 K, held it at 3200 K for 4.5 ps, cooled it to 1400 K in 9 ps and then to 100 K, and relaxed it. r²SCAN at 500 eV (PAW, Γ point, dipole correction) then relaxed it for up to 12 steps, towards 0.12 eV/Å. Atoms tagged 0 stayed where the potentials put them, and those tagged 2 moved as one body. The undoped stacks' and crystalline oxides' values were calculated beforehand in the DFT code, with the same PAW files. A threshold shift is the vacuum step of a blank, which is the same stack with a layer of HfO₂, less this stack's.", "check_against_measurements": "This method missed its check: for six elements, differences between mean shifts were 0.32 V off, where 0.25 was allowed and predicting no change gives 0.44. That supports a large change's direction, and not its size. The other quantities are unchecked. Measured with Y alone, in other stacks: −0.14 V for 0.1 nm of its oxide, and −0.22 V for 0.7 nm (Zheng et al., IEEE Transactions on Electron Devices, 2022). No measured shift was compared for Zr.", "limits": "There is no silicon channel, gate metal or fixed charge, and the layer was put at the interface by hand. The potentials have no explicit long-range electrostatics. PET-MAD's energies favour large dipoles more than r²SCAN's do, so it probably exaggerates differences between layers. The slab's free faces can set its gap. The melt's height is fixed by an assumed volume for each oxide, which the added thickness mostly repeats.", "note": "This is one small glass. Its step scatters from glass to glass by 0.6 to 1.2 V, depending on the layer, so only the mean of many is a prediction. A state's shares are as the DFT code divides it among the atoms, and another division would give other shares.", "zero_of_the_shifts": "The blank only adds HfO₂ to HfO₂, which should shift nothing, yet its vacuum step lies 0.26 ± 0.05 V from that of the stack with no layer, for an unknown cause. So the zero of these shifts is unsure by about that much, and those from the blank were mostly more negative than the measured ones.", "threshold_shift_of_all_cells_V": {"mean": -0.286, "standard_error": 0.068, "cells": 128, "mean_from_the_stack_with_no_layer": -0.021}, "r2SCAN": {"vacuum_step_hafnia_less_silica_eV": -0.011, "slab_gap_eV": 3.547, "highest_filled_state_shares": {"O": 0.95, "Si": 0.0, "Hf": 0.05, "Zr": 0.0, "Y": 0.0}, "lowest_empty_state_shares": {"O": 0.33, "Si": 0.01, "Hf": 0.09, "Zr": 0.47, "Y": 0.09}, "threshold_shift_V": -1.665, "largest_force_left_eV_per_angstrom": 0.103, "dopants": {"Y": {"effective_coordination_number": 5.79, "oxygen_bond_angstrom": 2.319, "share_of_its_oxygens_on_Si": 0.4, "share_of_its_oxygens_on_Hf": 0.65}, "Zr": {"effective_coordination_number": 4.35, "oxygen_bond_angstrom": 2.032, "share_of_its_oxygens_on_Si": 0.47, "share_of_its_oxygens_on_Hf": 0.41}}, "Si_O_Si_bridges": 41, "oxygens_on_one_Si": 14, "O_O_bonds": 0}, "structure_from_the_learned_potentials": {"cell_angstrom": [10.5, 10.5, 29.0], "elements": "O O O O Si O O Si Si Si O O Si O O O O Si Si O O O O O Si Si O Si O O O O O Si Si Si O Si Si Si Si O O O O O O Si O O O O O O O O O O Si Si Si O O Si O O Si O O O Si O O O Hf O O Hf O O O Hf O O Hf O Hf Hf O O O O Hf Hf Hf O O O Hf Hf O O O O O O O Hf Hf Hf Hf O O Hf Hf O O O O Hf O O Hf Hf O Hf O Hf O O O Hf O O O O O O Hf O O O O O O Zr Y O Zr Zr O O Zr O O O Y Y O Y O O O O O O", "tags": "0100101111100111011011101001101010000000011100100110101000010000011011102121121212222122211211122112222222111111122211111211211212121212222212111111111111111111111111", "positions_angstrom": [[6.782, 2.084, 7.444], [10.496, 7.659, 10.245], [2.41, 1.189, 8.241], [6.141, 0.869, 5.204], [0.895, 6.624, 11.197], [6.708, 7.78, 6.472], [4.697, 7.726, 12.106], [7.822, 9.242, 12.134], [9.845, 4.871, 9.633], [9.932, 6.664, 16.203], [1.349, 0.908, 10.726], [4.824, 8.987, 5.325], [7.979, 6.825, 6.89], [5.198, 2.379, 12.013], [4.728, 6.141, 9.839], [9.253, 3.415, 9.97], [10.348, 5.186, 8.126], [2.504, 0.366, 9.706], [8.911, 7.448, 9.796], [9.706, 1.882, 7.846], [1.988, 9.463, 12.605], [6.848, 7.828, 15.958], [8.645, 5.875, 10.098], [5.014, 4.557, 7.641], [6.277, 1.354, 11.325], [10.426, 5.354, 6.51], [1.465, 5.712, 6.058], [9.148, 2.285, 11.083], [2.192, 9.34, 9.23], [2.702, 5.34, 8.336], [8.106, 4.74, 13.119], [10.083, 3.88, 5.954], [9.643, 8.251, 16.147], [9.359, 0.531, 8.68], [7.016, 2.098, 5.831], [4.957, 0.007, 5.932], [5.346, 5.989, 5.382], [6.513, 0.741, 8.301], [1.21, 9.049, 7.964], [5.143, 7.518, 5.992], [9.977, 2.309, 6.3], [8.033, 8.459, 10.723], [7.403, 8.31, 13.387], [7.627, 2.208, 11.761], [9.336, 6.486, 6.015], [7.905, 10.429, 8.319], [3.815, 0.224, 10.688], [2.366, 6.455, 7.209], [0.948, 1.643, 5.965], [6.496, 10.326, 11.898], [6.124, 1.302, 9.749], [7.331, 5.355, 7.08], [0.609, 5.102, 10.621], [8.602, 1.874, 5.491], [3.928, 3.66, 10.029], [1.222, 7.476, 7.754], [6.362, 3.542, 5.431], [3.753, 7.246, 6.855], [2.174, 0.802, 6.645], [4.088, 6.467, 11.311], [5.979, 4.816, 6.36], [10.334, 9.829, 8.239], [5.356, 10.391, 7.53], [4.13, 4.898, 8.957], [1.809, 9.721, 6.617], [2.511, 6.781, 11.099], [4.097, 3.554, 11.649], [3.577, 0.885, 5.824], [9.284, 0.874, 10.272], [4.455, 5.077, 12.164], [2.538, 2.703, 14.053], [8.545, 7.534, 8.21], [7.606, 5.62, 21.97], [10.253, 3.069, 17.473], [2.354, 6.74, 22.266], [2.305, 6.82, 20.208], [4.502, 2.043, 17.441], [9.356, 1.488, 22.268], [6.915, 9.692, 19.301], [7.604, 8.147, 21.778], [7.488, 2.139, 17.359], [4.104, 4.156, 23.366], [4.096, 2.899, 21.783], [5.854, 8.112, 23.729], [2.354, 1.491, 22.268], [4.421, 7.58, 17.917], [5.856, 6.738, 22.261], [4.104, 9.405, 23.364], [2.357, 5.306, 23.796], [9.152, 10.036, 12.694], [0.169, 8.308, 18.788], [0.601, 8.146, 21.78], [8.776, 8.678, 19.606], [7.69, 2.99, 13.903], [4.166, 2.401, 19.406], [5.858, 5.304, 23.79], [0.602, 2.897, 21.785], [5.818, 6.416, 20.141], [0.381, 1.996, 15.902], [5.855, 1.488, 22.266], [9.355, 2.861, 23.738], [2.352, 8.113, 23.736], [5.854, 0.052, 23.793], [2.356, 0.054, 23.794], [4.104, 0.374, 21.974], [7.604, 2.896, 21.782], [5.896, 1.663, 20.029], [7.576, 5.609, 19.513], [7.644, 1.128, 19.039], [0.528, 2.423, 19.334], [3.957, 6.252, 19.359], [2.342, 5.992, 17.849], [9.235, 3.06, 15.132], [0.604, 9.402, 23.365], [7.605, 9.401, 23.363], [9.355, 0.051, 23.794], [6.602, 3.968, 15.24], [9.868, 5.85, 17.609], [4.256, 4.323, 18.892], [6.186, 8.473, 17.723], [9.306, 6.598, 20.184], [7.605, 0.372, 21.976], [0.649, 6.152, 19.228], [8.372, 3.903, 17.094], [9.354, 8.11, 23.732], [0.375, 9.619, 17.227], [4.372, 6.019, 15.471], [7.606, 4.154, 23.363], [1.006, 4.279, 19.51], [9.354, 5.304, 23.792], [1.636, 1.309, 14.077], [0.605, 4.153, 23.369], [2.365, 1.728, 19.976], [5.854, 2.864, 23.734], [6.159, 10.181, 16.671], [0.605, 0.37, 21.975], [0.607, 5.618, 21.976], [2.353, 2.863, 23.74], [9.357, 6.737, 22.263], [4.096, 8.148, 21.78], [9.362, 1.481, 20.081], [4.104, 5.622, 21.975], [7.759, 7.434, 18.492], [8.833, 5.814, 15.346], [9.978, 0.263, 15.58], [3.919, 9.58, 12.389], [4.896, 4.202, 16.63], [0.384, 6.636, 12.696], [0.596, 0.364, 12.483], [5.169, 0.993, 15.549], [1.11, 1.019, 17.575], [2.775, 3.133, 12.495], [2.741, 6.998, 16.239], [1.444, 3.621, 14.839], [6.749, 5.091, 17.668], [6.878, 1.15, 14.51], [10.287, 4.945, 13.788], [8.029, 9.634, 15.192], [9.044, 10.17, 18.216], [6.766, 6.286, 14.458], [10.048, 2.363, 12.413], [3.93, 2.648, 14.88], [8.474, 3.921, 19.143], [0.878, 6.354, 15.479], [2.074, 8.824, 16.498], [4.372, 10.312, 14.167]]}, "structure_after_r2SCAN": {"cell_angstrom": [10.5, 10.5, 29.0], "elements": "O O O O Si O O Si Si Si O O Si O O O O Si Si O O O O O Si Si O Si O O O O O Si Si Si O Si Si Si Si O O O O O O Si O O O O O O O O O O Si Si Si O O Si O O Si O O O Si O O O Hf O O Hf O O O Hf O O Hf O Hf Hf O O O O Hf Hf Hf O O O Hf Hf O O O O O O O Hf Hf Hf Hf O O Hf Hf O O O O Hf O O Hf Hf O Hf O Hf O O O Hf O O O O O O Hf O O O O O O Zr Y O Zr Zr O O Zr O O O Y Y O Y O O O O O O", "tags": "0100101111100111011011101001101010000000011100100110101000010000011011102121121212222122211211122112222222111111122211111211211212121212222212111111111111111111111111", "positions_angstrom": [[6.782, 2.084, 7.444], [10.508, 7.7, 10.154], [2.41, 1.189, 8.241], [6.141, 0.869, 5.204], [0.908, 6.722, 11.148], [6.708, 7.78, 6.472], [4.722, 7.724, 12.11], [7.799, 9.287, 12.043], [9.86, 4.894, 9.641], [9.828, 6.762, 15.908], [1.308, 0.864, 10.765], [4.824, 8.987, 5.325], [7.979, 6.825, 6.89], [5.23, 2.435, 11.988], [4.726, 6.158, 9.813], [9.313, 3.423, 9.946], [10.348, 5.186, 8.126], [2.464, 0.375, 9.728], [8.917, 7.466, 9.779], [9.706, 1.882, 7.846], [2.003, 9.456, 12.618], [6.704, 8.011, 15.755], [8.658, 5.895, 10.093], [5.014, 4.557, 7.641], [6.271, 1.387, 11.273], [10.426, 5.354, 6.51], [1.465, 5.712, 6.058], [9.186, 2.282, 11.045], [2.195, 9.346, 9.223], [2.702, 5.34, 8.336], [8.108, 4.789, 12.813], [10.083, 3.88, 5.954], [9.6, 8.353, 15.814], [9.359, 0.531, 8.68], [7.016, 2.098, 5.831], [4.957, 0.007, 5.932], [5.346, 5.989, 5.382], [6.513, 0.741, 8.301], [1.21, 9.049, 7.964], [5.143, 7.518, 5.992], [9.977, 2.309, 6.3], [8.016, 8.49, 10.645], [7.351, 8.371, 13.274], [7.632, 2.235, 11.635], [9.336, 6.486, 6.015], [7.905, 10.429, 8.319], [3.796, 0.264, 10.682], [2.366, 6.455, 7.209], [0.948, 1.643, 5.965], [6.481, 10.355, 11.801], [6.064, 1.336, 9.707], [7.331, 5.355, 7.08], [0.598, 5.162, 10.66], [8.602, 1.874, 5.491], [3.962, 3.645, 9.98], [1.222, 7.476, 7.754], [6.362, 3.542, 5.431], [3.753, 7.246, 6.855], [2.174, 0.802, 6.645], [4.097, 6.492, 11.29], [5.979, 4.816, 6.36], [10.334, 9.829, 8.239], [5.356, 10.391, 7.53], [4.13, 4.898, 8.957], [1.809, 9.721, 6.617], [2.526, 6.828, 11.057], [4.104, 3.574, 11.596], [3.577, 0.885, 5.824], [9.274, 0.877, 10.244], [4.454, 5.092, 12.119], [2.516, 2.806, 13.9], [8.545, 7.534, 8.21], [7.507, 5.738, 21.594], [10.027, 3.109, 17.23], [2.255, 6.857, 21.89], [2.189, 6.959, 19.852], [4.37, 2.22, 17.174], [9.257, 1.606, 21.892], [6.873, 9.839, 19.051], [7.504, 8.264, 21.402], [7.223, 2.317, 16.963], [4.005, 4.274, 22.99], [3.997, 3.017, 21.407], [5.755, 8.23, 23.353], [2.254, 1.608, 21.892], [4.273, 7.735, 17.59], [5.757, 6.856, 21.885], [4.004, 9.523, 22.988], [2.258, 5.423, 23.42], [9.114, 10.07, 12.596], [0.1, 8.485, 18.429], [0.502, 8.264, 21.404], [8.723, 8.859, 19.233], [7.595, 3.123, 13.677], [4.062, 2.568, 19.132], [5.758, 5.422, 23.414], [0.503, 3.014, 21.409], [5.739, 6.632, 19.75], [0.281, 2.148, 15.642], [5.756, 1.606, 21.89], [9.256, 2.978, 23.362], [2.253, 8.23, 23.36], [5.755, 0.17, 23.417], [2.256, 0.172, 23.418], [4.005, 0.491, 21.598], [7.505, 3.014, 21.406], [5.795, 1.776, 19.664], [7.488, 5.779, 19.166], [7.51, 1.269, 18.635], [0.424, 2.505, 19.032], [3.852, 6.413, 19.037], [2.273, 6.091, 17.526], [9.145, 3.219, 14.894], [0.505, 9.519, 22.989], [7.506, 9.518, 22.987], [9.256, 0.169, 23.418], [6.49, 4.127, 14.96], [9.731, 5.958, 17.321], [4.194, 4.485, 18.616], [6.058, 8.608, 17.517], [9.228, 6.748, 19.818], [7.506, 0.489, 21.6], [0.56, 6.246, 18.903], [8.216, 4.052, 16.764], [9.254, 8.227, 23.356], [0.335, 9.737, 16.863], [4.297, 6.183, 15.159], [7.507, 4.272, 22.987], [0.914, 4.373, 19.117], [9.254, 5.421, 23.416], [1.714, 1.38, 14.001], [0.506, 4.271, 22.993], [2.272, 1.838, 19.645], [5.754, 2.982, 23.358], [6.05, 10.353, 16.542], [0.506, 0.488, 21.599], [0.507, 5.736, 21.6], [2.254, 2.981, 23.364], [9.257, 6.855, 21.887], [3.997, 8.266, 21.404], [9.249, 1.492, 19.685], [4.004, 5.74, 21.599], [7.699, 7.606, 18.16], [8.713, 5.936, 15.057], [10.029, 0.382, 15.128], [3.927, 9.618, 12.37], [4.775, 4.378, 16.368], [0.349, 6.826, 12.616], [0.577, 0.332, 12.584], [5.198, 1.221, 15.418], [0.992, 1.144, 17.297], [2.727, 3.168, 12.325], [2.648, 7.122, 15.919], [1.379, 3.724, 14.625], [6.643, 5.311, 17.304], [6.888, 1.258, 14.315], [10.208, 5.026, 13.53], [7.97, 9.787, 15.075], [8.837, 10.266, 17.639], [6.609, 6.468, 14.273], [10.061, 2.365, 12.378], [3.925, 2.863, 14.671], [8.237, 4.015, 18.821], [0.783, 6.412, 15.241], [1.996, 8.957, 16.12], [4.389, 10.491, 14.045]]}, "run_times": ["melt and quench of 2 cells with the learned potential PET-MAD, 64 runs (166 atoms): 2,063 to 6,118 s each on 4 vCPUs (AMD EPYC, Intel Xeon).", "r²SCAN relaxation, 128 runs (166 atoms): 125 to 1,102 s each on 16 vCPUs (AMD EPYC, Intel Xeon).", "HSE06 single point, 4 runs (166 atoms): 423 to 1,475 s each on 16 vCPUs (AMD EPYC, Intel Xeon)."]}